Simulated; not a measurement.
{"formula": "Na2PtH6", "space_group": "Fm-3m", "property": "point defect", "of": {"defect": "Pt on Na's site"}, "method": {"name": "r²SCAN supercell at one k-point, searched from several starting structures in PBEsol, corrected for its size, and set against HSE06's band edges", "program": "VASP 6.6.1, with our DFT code for the band edges and the permittivity, and pydefect 0.10.1 for the correction"}, "notes": ["The remaining notes are on the crystal's structure and ground state.", "The gap in r²SCAN is typically 20 to 30% too narrow, by our tests.", "With spin–orbit coupling a gap in r²SCAN is usually too narrow, so it needn't be nearer the real one than the gap without."], "caution": "Some of these results are doubtful; see the notes after them.", "values": {"host_band_gap_eV": 4.61, "stable_charges": null, "transition_levels": [{"charges": "+4/+3", "above_valence_band_eV": null, "below_conduction_band_eV": null}, {"charges": "+3/+2", "above_valence_band_eV": null, "below_conduction_band_eV": null}, {"charges": "+2/+1", "above_valence_band_eV": 0.6, "below_conduction_band_eV": 4.0}, {"charges": "+1/0", "above_valence_band_eV": 2.3, "below_conduction_band_eV": 2.3}, {"charges": "0/-1", "above_valence_band_eV": 3.1, "below_conduction_band_eV": 1.51}, {"charges": "-1/-2", "above_valence_band_eV": 4.38, "below_conduction_band_eV": 0.22}], "formation_energy_with_fermi_level_at_valence_band_top_eV": {"+4": 0.53, "+3": null, "+2": 0.75, "+1": 1.35, "0": 3.65, "-1": 6.75, "-2": 11.13, "-3": 15.87}, "formation_energy_with_fermi_level_in_mid_gap_eV": 3.65, "growth_for_these_energies": {"chemical_potentials_from_elements_at_0_K_eV": {"Pt": -0.35, "Na": -0.6}, "in_equilibrium_with": ["solid Na₂PtH₄ from the Materials Project", "solid NaPt₂ from the Materials Project"]}, "opposite_growth": {"chemical_potentials_from_elements_at_0_K_eV": {"Pt": -1.2, "Na": -0.18}, "in_equilibrium_with": ["solid Na₂PtH₄ from the Materials Project", "solid NaH from the Materials Project"], "adds_to_formation_energy_eV": 1.27}, "unpaired_electrons": {"+4": 1, "+3": 0, "+2": 1, "+1": 0, "0": 1, "-1": 0, "-2": 1}, "capture_of_a_carrier": {"charge_before": 1, "captures": "electron", "zero_phonon_line_eV": 2.3, "relaxation_energy_eV": 1.08, "mean_phonon_energy_meV": null, "huang_rhys_factor": null, "classical_barrier_to_nonradiative_capture_eV": null, "emission_peak_if_radiative_eV": 1.22, "emission_width_at_300_K_eV": 0.78}}, "structure": {"cell": {"a": 7.266}, "sites": [["Na", "8c", 0.25, 0.25, 0.25], ["Pt", "4a", 0, 0, 0], ["H", "24e", 0.2251, 0, 0]], "relaxed_in": "r²SCAN", "starting_structure": "a calculated one from the Materials Project"}, "ground_state": {"method": "r²SCAN", "program": "our DFT code", "energy_above_hull_meV_per_atom": 0, "magnetic_order": "none"}, "notes_on_the_results": {"notes": ["Charges from +4 to −3 were calculated, in a supercell of 72 atoms whose images lie 10.3 Å apart. There, at one mean-value k-point, away from Γ, VASP relaxed 31 defect structures with PBEsol, and then, with r²SCAN, the best at each charge that the defect held. A relaxation stops, often at its first step in the second functional, once it is predicted to gain under 4 meV more in the first or 8 meV in the second, and that gain is counted. One that runs out of steps may have up to 50 meV left. The size correction (after Kumagai and Oba) uses a static permittivity of 6.6.", "Aligned by the mean electrostatic potential, HSE06's valence-band top lies 0.38 eV below r²SCAN's, and its conduction-band bottom 0.27 eV above r²SCAN's, whose gap is 3.95 eV with the supercell's settings. These values leave out spin–orbit coupling, which narrows the ground state's gap by 0.15 eV. Unless it is said below, a deep level stays put while those edges move, so its depth changes by that edge's shift.", "At a charge of +2, with one unpaired electron and 56% of the atoms' spin on one Pt, it has 5 H at 1.70 to 1.74 Å, where Na had 12 H at 2.58 Å (of which 7 H are now 2.91 to 3.70 Å away), and lies 1.1 Å off the site, and 2 H atoms have moved 1.0 Å towards the defect's site. At a charge of +4, with one unpaired electron and 53% of the atoms' spin on one Pt, it has 8 H at 1.68 to 2.62 Å, where Na had 12 H at 2.58 Å (of which 4 H are now 3.04 to 3.39 Å away), and lies 0.7 Å off the site, and one H atom has moved 2.3 Å towards the defect's site. At a charge of +1, it has 5 H at 1.69 to 2.24 Å, where Na had 12 H at 2.58 Å (of which 7 H are now 2.93 to 3.69 Å away), and lies 1.1 Å off the site, and 2 H atoms have moved 0.9 Å towards the defect's site. At a charge of 0, with one unpaired electron and 49% of the atoms' spin on one Pt, it has 6 H at 1.77 to 1.89 Å, where Na had 12 H at 2.58 Å (of which 9 H are now 3.92 to 5.47 Å away), and lies 3.1 Å off the site. At a charge of −1, it has 6 H at 1.83 to 1.93 Å, where Na had 12 H at 2.58 Å (of which 9 H are now 3.94 to 5.51 Å away), and lies 3.1 Å off the site.", "At a charge of +3 it or the atoms near it can rearrange, but the best such structure that was found misses being stable by 0.40 eV where it comes nearest: it has 8 H at 1.67 to 2.66 Å, where Na had 12 H at 2.58 Å (of which 4 H are now 3.00 to 3.02 Å away), and lies 0.4 Å off the site, and 7 H atoms have moved 0.8 to 0.9 Å towards the defect's site.", "By these energies the crystal can't form from H₂ at 1000 K and 1 bar (−0.71 eV for H), so the growth that needs the least of that gas is taken, whether or not it is the best.", "At a charge of +1 the defect can capture an electron from the conduction-band bottom, which frees 2.30 eV. The atoms then rearrange, by 47.0 amu^½ Å in mass-weighted distance, and give 1.08 eV to phonons, so the emission peaks at 1.22 eV. Of that relaxation, 0.36 eV is the correction for the cell's size, mostly for the ions' polarisation beyond it. The motion and its forces are only those within the cell. An atom moves by 1.5 Å or more, so that distance is too long if a like site lies nearer. By the forces that set off that motion, the phonons' mean energy is 96 meV, and so the Huang–Rhys factor is 11. That makes the band 0.76 eV wide at half its height in the cold, and 0.78 eV at 300 K. The two states' parabolas cross 0.34 eV up, which is the classical barrier to capture without light. Any error in HSE06's gap passes into these energies. One pair of parabolas doesn't describe so long a move, so the phonons' energy, the Huang–Rhys factor and the barrier can't be trusted. This isn't the light of a transition within Pt's own d or f shells, which wasn't calculated. In our tests in GaN, this method's emission peaks were 0.15 to 0.9 eV too low.", "Where Pt has a partly filled d or f shell, its levels are less sure, since r²SCAN misplaces such a shell. That near the conduction-band bottom, and at so high a charge, (−1/−2) may not lie in the gap at all, given the error of the correction for the cell's size.", "The closed shell at a charge of +3 came out unstable beside a stable open one, from whose structure it wasn't started. So a lower form or spin of it may have been missed, and its energy and levels aren't settled. A separate search, for the crystal's doping limits, found this defect lower, with a formation energy at the valence-band top of 0.41 eV at a charge of +3. So which charges are stable isn't settled, nor is any level or energy that this undercuts.", "These numbers aren't settled, and are only for information. The charges that came out stable are +4, +2, +1, 0, −1 and −2. With the Fermi level at the valence-band top, the formation energy came out at 1.04 eV at a charge of +3. Counted from the valence-band top, the runs put the level (+4/+2) at 0.11 eV.", "At a charge of −3, where it isn't stable, the last carriers may be the band's own, which only so small a cell holds near the defect. The size correction reaches 5.7 eV, so the energy at a charge of +4, +3 and +2 is less sure. The level (−1/−2) lies inside r²SCAN's own conduction band, and would leave the gap if it moved with that edge to HSE06's. By this method, the last hole at a charge of +2 is bound hardly more deeply, if at all, than one that traps itself in the perfect crystal, which gains 1.07 eV with its self-interaction avoided. So it may belong or pass to the host, and that charge may not be stable. Its structure at a charge of −2 isn't described here, and may differ by bonds that are broken or made. Each charge's spin was chosen at a k-point that splits degenerate levels, and in PBEsol unless another came close there, so a higher one may be the true one. At a charge of 0 and −1 it has moved so far that it is really an interstitial beside a vacancy. Only the nearest neighbours are listed, so longer bonds may be left out. In such a compound of Pt, HSE06's gap may be too wide as well as too narrow, and the levels' depths err with it. The edges' error also passes into the formation energies of charged states, and of those with a shallow or localised carrier."], "on_the_method": {"known_error": "This sort of defect wasn't checked systematically, but donors' levels deeper than 0.1 eV were 0.4 eV from measured ones on average, and anion vacancies' 0.6 eV; formation energies were 0.5 eV off for Schottky and Frenkel pairs, nearly all in halides, and a like calculation of neutral oxygen vacancies was 0.8 eV off."}}, "run_times": {"this_property": ["Our DFT code, r²SCAN single point (9 atoms, 5×5×5 k-mesh): 3 s on 4 vCPUs (Intel Xeon 6975P-C).", "Our DFT code, HSE06 single point with band energies (9 atoms, 4×4×4 k-mesh, bands at 1 k-point): 6 s on 16 vCPUs (Intel Xeon).", "Our DFT code, r²SCAN single point with band energies (9 atoms, 6×6×6 k-mesh, bands at 4 k-points): 5 s on 4 vCPUs (Intel Xeon).", "Our DFT code, r²SCAN DFPT Γ-point phonons, permittivity and Born charges with their ground state (9 atoms, 5×5×5 k-mesh, further k-points of its own for the field's response): 14 s on 4 vCPUs (Intel Xeon).", "pydefect, finite-size charge corrections, 36 runs: 2 to 3 s each on 4 vCPUs (AMD EPYC), summing to 89 s.", "Its runs, timed or not, include those on the perfect crystal, and any on an element, but not those behind its hull of competing phases."]}}